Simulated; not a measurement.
{"material": "amorphous LaAlO₃", "defect": "Y in place of La", "method": "These results are calculated by density functional theory, in the hybrid HSE06 unless a key names another functional. The film is modelled by 6 periodic cells, with no surface, which were chosen from 8 for a low energy and a wide gap. First the learned potential PET-MAD-S 1.6 quenched them from the melt at about 60 K/ps, with springs to keep hot anions from pairing. r²SCAN then aged each by keeping whichever of over 100 local disturbances lowered it, and r²SCAN+rVV10 relaxed it to zero stress. Plain r²SCAN then relaxed its atoms once more. Each site is a random La atom of a cell. The film only relaxes about the defect, and isn't melted or annealed with it, so an impurity that was there during growth may be bonded otherwise. Our plane-wave PAW DFT code relaxed each charge at fixed volume and spin, first in r²SCAN (500 eV) from distorted starts and from the neighbouring charges' structures, and then in HSE06 (450 eV) from the best of those, at the k-point (¼, ¼, ¼), with Γ too for the band edges. Spin–orbit coupling and zero-point motion are left out. Charged cells have Kumagai and Oba's correction, and vertical levels that of Gake et al., both in our own code, with the film's dielectric constants from perturbation theory in r²SCAN, at Γ in one to three of its cells.", "known_error": "In our tests, mostly on vacancies, H and main-group guests in oxides and nitrides, a site's thermodynamic level in HSE06 moved by 0.05 eV in VASP at the same structures (root mean square), by 0.2 in a cell four times as large, and by 0.2 with 60% more starts, which moved a mean of six sites by 0.1. Most hardly moved, and a few by 1 eV or more. Those starts moved HSE06's vertical levels by 0.4 eV, and formation energies in both HSE06 and r²SCAN by 0.2, apart from two sites in Si₃N₄. Where we compared them, HSE06's gaps of such cells lay from about 1.5 eV under measured ones (SiO₂ and AlN) to about 1 over (Nb₂O₅), so whether a level near an edge is in a real film's gap isn't settled.", "check_against_measurements": "In HSE06, eleven vertical levels in amorphous oxides were 0.9 eV from measured absorption, photoemission and detrapping energies (root mean square), which misses our bar of 0.6, though an absorption also has the attraction that these leave out. The error in a change was 1.2 eV, against 2.1 for predicting none. HSE06's thermodynamic levels in two silicate glasses failed against redox potentials in melts: under 80% of pairs were in order, and changes were worse than predicting none. A melt compensates each charge and these cells don't, and the errors follow the defect's charge, by about 1 eV for each unit.", "definitions": "A level is the Fermi level at which two relaxed charges are equal in energy, whatever barrier lies between them. A vertical level keeps the atoms of its first charge, and has no attraction between electron and hole. Each method's edges are its own highest filled and lowest empty levels of the same cell with nothing added. They can be tail states, and they and the film's own traps can lie on the miscoordinated atoms that a fast quench leaves. U is the level at which a charge gains an electron less that at which it loses one. It is given only at sites where every carrier is on or beside the defect, and the spin on the Y changes in both steps with no bond between anions made or broken, so its mean needn't be the difference of the mean levels. A carrier counts as spread if under about half of it lies in a sphere of 15 atoms' volume. So small a cell can't hold a shallow, hydrogen-like state. A state with no unpaired electron is spin-restricted. Each method has its own state of each charge, which is the lowest that it found, except that one with a spread carrier has to be 0.7 eV lower to count, and one with a carrier trapped elsewhere 0.5 eV. Charges that weren't tried can be lower, as the film itself can trap further carriers. A bond is any contact within 0.45 Å of the covalent radii's sum that no third atom bridges at over 80°. Formation energies have the Fermi level at the method's own valence edge, and exchange atoms with hcp Y and double hcp La. They leave out what the glass itself gained, where undoing the defect shows a gain. If the Y held all the change, its formal valence would be the charge plus 3. An atom's spin or share is that in its Voronoi cell.", "charges_tried": ["+1", "0", "−1"], "site": "4 of 6", "place_angstrom": [0.93, 6.02, 3.69], "bonds_of_the_La_that_was_there_in_r2scan": "O at 2.32, O at 2.44, O at 2.46, O at 2.50, O at 2.53, O at 2.69, O at 2.97 Å", "the_host_cells_atoms_by_number_of_bonds_in_r2scan": {"Al": {"4": 18, "5": 3}, "La": {"5": 1, "6": 6, "7": 10, "8": 4}, "O": {"3": 24, "4": 37, "5": 2}}, "structure_before_relaxing_made_from_the_r2scan_host": {"lattice_angstrom": [[11.902, 0.351, 0.035], [0.346, 11.219, -0.423], [0.026, -0.409, 11.36]], "positions_angstrom": {"Al1": [9.3, 8.89, 8.03], "Al2": [11.75, 7.16, 7.25], "Al3": [11.86, 4.49, 6.2], "Al4": [4.35, 1.67, 6.8], "Al5": [8.43, 8.56, 0.82], "Al6": [2.98, 4.96, 9.39], "Al7": [7.0, 9.37, 9.69], "Al8": [3.85, 4.18, 2.3], "Al9": [6.9, 2.57, 5.66], "Al10": [3.5, 7.81, 3.26], "Al11": [11.81, 8.93, 9.89], "Al12": [4.44, 10.61, 8.64], "Al13": [4.52, 2.49, 10.44], "Al14": [7.47, 3.2, 0.11], "Al15": [6.92, 3.77, 2.6], "Al16": [9.24, 3.97, 4.76], "Al17": [11.14, 1.96, 3.05], "Al18": [2.06, 10.48, 10.51], "Al19": [3.44, 1.39, 0.8], "Al20": [4.9, 1.44, 3.65], "Al21": [9.99, 2.93, 9.36], "La22": [5.13, 9.78, 1.43], "La23": [1.77, 1.89, 4.65], "La24": [2.36, 7.33, 0.39], "La25": [8.06, 5.72, 7.54], "La26": [3.8, 4.68, 5.91], "La27": [9.76, 8.42, 4.97], "La28": [6.03, 10.13, 5.41], "La29": [9.62, 0.05, 11.1], "La30": [11.67, 9.86, 2.2], "La31": [1.97, 9.15, 6.77], "La32": [8.18, 0.57, 3.15], "La33": [9.5, 5.98, 2.02], "La34": [11.05, 5.88, 10.09], "La35": [6.25, 5.96, 11.46], "La36": [5.01, 7.25, 8.21], "La37": [10.38, 0.74, 6.16], "La38": [7.34, 1.38, 8.5], "La39": [1.22, 1.65, 8.37], "La40": [6.2, 6.78, 4.0], "La41": [1.05, 3.59, 0.58], "O42": [6.67, 6.02, 9.24], "O43": [5.27, 9.36, 9.53], "O44": [6.36, 11.12, 3.05], "O45": [8.87, 2.27, 10.58], "O46": [7.46, 8.31, 5.11], "O47": [4.96, 0.54, 7.99], "O48": [7.23, 2.28, 1.58], "O49": [0.37, 2.91, 2.79], "O50": [3.19, 5.73, 7.82], "O51": [6.2, 2.88, 10.28], "O52": [7.64, 4.69, 0.99], "O53": [12.26, 10.57, 10.26], "O54": [4.11, 6.01, 10.33], "O55": [9.74, 10.0, 6.77], "O56": [2.66, 10.66, 8.82], "O57": [8.08, 4.72, 3.63], "O58": [3.86, 3.14, 0.79], "O59": [9.28, 10.05, 1.13], "O60": [11.23, 5.34, 0.81], "O61": [9.39, 4.5, 8.97], "O62": [1.52, 5.15, 10.35], "O63": [2.8, 2.41, 6.84], "O64": [12.05, 8.43, -0.02], "O65": [2.43, 5.17, 1.93], "O66": [9.97, 7.36, 7.38], "O67": [11.64, 3.03, 9.91], "O68": [3.3, 3.22, 9.47], "O69": [9.7, 1.56, 8.29], "O70": [3.51, 6.43, 4.32], "O71": [8.2, 3.64, 6.13], "O72": [6.38, 2.58, 3.97], "O73": [10.9, 7.7, 3.02], "O74": [7.8, 10.93, 9.62], "O75": [3.91, 0.74, 2.31], "O76": [11.94, 5.48, 7.62], "O77": [9.17, 7.18, 0.04], "O78": [2.93, 9.75, 0.13], "O79": [1.45, 4.36, 5.23], "O80": [5.48, 4.82, 2.44], "O81": [4.25, 0.88, 5.23], "O82": [11.83, 2.78, 6.47], "O83": [4.68, 8.94, 3.89], "O84": [0.63, 7.84, 8.44], "O85": [10.08, 10.42, 3.91], "O86": [5.85, 6.05, 6.28], "O87": [10.1, 9.11, 9.56], "O88": [4.31, 0.71, 10.6], "O89": [1.86, 8.15, 2.77], "O90": [4.45, 7.54, 1.73], "O91": [7.6, 8.51, 8.27], "O92": [3.75, 3.02, 3.64], "O93": [6.97, 8.97, -0.08], "O94": [0.71, -0.14, 6.87], "O95": [4.27, 9.36, 7.08], "O96": [5.56, 2.94, 6.74], "O97": [7.63, 7.64, 2.16], "O98": [1.78, 1.26, 0.33], "O99": [10.35, 1.06, 1.81], "O100": [12.06, 0.73, 3.94], "O101": [12.3, 7.82, 5.73], "O102": [7.41, 0.93, 6.06], "O103": [10.54, 5.09, 5.1], "O104": [9.74, 2.4, 4.11], "Y105": [0.93, 6.02, 3.69]}}, "gap_in_hse06_ev": 5.37, "gap_in_r2scan_ev": 4.31, "levels": [{"charges": "+1/0", "above_valence_edge_in_hse06_ev": 0.18, "below_conduction_edge_in_hse06_ev": 5.19, "above_valence_edge_in_r2scan_ev": 0.03, "notes_on_hse06": ["Here the spin changes on the atoms beside the Y, and hardly on the Y itself."]}, {"charges": "0/−1", "above_valence_edge_in_hse06_ev": 4.97, "below_conduction_edge_in_hse06_ev": 0.4, "above_valence_edge_in_r2scan_ev": 4.2, "notes_on_hse06": ["Here a carrier lies mainly on the film's atoms beyond the defect's first neighbours at charge −1, in a trap that the film has anyway or that the defect made."]}], "vertical_levels": [{"from_charge": "+1", "to_charge": "0", "above_valence_edge_in_hse06_ev": 1.42, "below_conduction_edge_in_hse06_ev": 3.95}], "states_in_hse06": [{"charge": "+1", "unpaired_electrons": 1, "carriers": "on or beside the defect", "lowest_of_the_charges_tried_at_fermi_levels": "below 0.18 eV", "formation_energy_in_r2scan_ev": -0.13, "correction_included_in_hse06_ev": 0.02, "bonds_of_the_added_Y": "O at 2.17, O at 2.29, O at 2.34, O at 2.35, O at 2.35, O at 2.42 Å", "atoms_with_most_spin": [{"atom": "O73", "spin": 0.85, "from_the_added_atom_angstrom": 2.4, "bonds": "Y at 2.42, La at 2.55, La at 2.57, La at 2.74 Å"}], "other_minima": [{"uncorrected_energy_over_this_in_hse06_ev": -0.47, "unpaired_electrons": 1, "carriers": "some trapped elsewhere in the film"}, {"uncorrected_energy_over_this_in_hse06_ev": -0.45, "unpaired_electrons": 1, "carriers": "some trapped elsewhere in the film"}], "unpaired_electrons_tried_in_either_method": [1], "starts": {"HSE06": 3, "r²SCAN": 9}, "largest_force_ev_per_angstrom": 0.032, "relaxed_positions_of_atoms_that_moved_over_0.15_angstrom": {"La30": [11.76, 10.05, 2.17], "O60": [11.1, 5.18, 0.66], "O73": [11.12, 7.52, 3.01], "O97": [7.77, 7.61, 2.22], "Y105": [1.24, 6.16, 3.85]}}, {"charge": "0", "unpaired_electrons": 0, "lowest_of_the_charges_tried_at_fermi_levels": "above 0.18 eV and below 4.97 eV", "formation_energy_in_r2scan_ev": -0.1, "bonds_of_the_added_Y": "O at 2.21, O at 2.30, O at 2.31, O at 2.31, O at 2.41, O at 2.43 Å", "unpaired_electrons_tried_in_either_method": [0], "starts": {"HSE06": 1, "r²SCAN": 8}, "largest_force_ev_per_angstrom": 0.029, "relaxed_positions_of_atoms_that_moved_over_0.15_angstrom": {"O60": [11.06, 5.14, 0.66], "O73": [11.07, 7.58, 3.09], "O79": [1.4, 4.47, 5.12], "Y105": [1.1, 6.25, 3.84]}}, {"charge": "−1", "unpaired_electrons": 1, "carriers": "some trapped elsewhere in the film", "lowest_of_the_charges_tried_at_fermi_levels": "above 4.97 eV", "formation_energy_in_r2scan_ev": 4.11, "correction_included_in_hse06_ev": 0.2, "bonds_of_the_added_Y": "O at 2.22, O at 2.30, O at 2.30, O at 2.31, O at 2.38, O at 2.46 Å", "atoms_with_most_spin": [{"atom": "La40", "spin": 0.24, "from_the_added_atom_angstrom": 5.4, "bonds": "O at 2.27, O at 2.40, O at 2.44, O at 2.74, O at 2.83, O at 2.87, O at 3.06 Å"}, {"atom": "La27", "spin": 0.2, "from_the_added_atom_angstrom": 3.9, "bonds": "O at 2.30, O at 2.33, O at 2.42, O at 2.44, O at 2.62, O at 2.84 Å"}, {"atom": "La25", "spin": 0.13, "from_the_added_atom_angstrom": 6.2, "bonds": "O at 2.25, O at 2.31, O at 2.48, O at 2.55, O at 2.58, O at 2.90 Å"}], "other_minima": [{"uncorrected_energy_over_this_in_hse06_ev": 0.36, "unpaired_electrons": 1}], "unpaired_electrons_tried_in_either_method": [1], "starts": {"HSE06": 2, "r²SCAN": 9}, "largest_force_ev_per_angstrom": 0.025, "relaxed_positions_of_atoms_that_moved_over_0.15_angstrom": {"La40": [6.43, 6.81, 4.09], "O46": [7.45, 8.64, 4.95], "O57": [8.15, 4.59, 3.5], "O60": [11.07, 5.16, 0.69], "O69": [9.65, 1.64, 8.16], "O73": [11.07, 7.59, 3.12], "Y105": [1.1, 6.25, 3.86]}}]}